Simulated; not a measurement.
{"formula": "Ga2Te5", "space_group": "I4/m", "property": "point defect", "of": {"defect": "F on Te's site", "site": ["Te", "8h", 0.1855, 0.3303, 0]}, "method": {"name": "HSE06 supercell at one k-point, with the atoms held where r²SCAN+rVV10 left them after a search in PBEsol, and corrected for its size", "program": "VASP 6.6.1, with our DFT code for the band gap and the permittivities, and pydefect 0.10.1 for the correction", "known_error": "Twenty donors' levels were 0.13 eV from measured ones on average, but the eight deeper than 0.1 eV were 0.3 off and the worst 1.2."}, "notes": ["Only the nearest neighbours are listed, so longer bonds may be left out.", "The remaining notes are on the crystal's structure and ground state.", "Without spin–orbit coupling, a narrow gap in r²SCAN+rVV10 of a compound of Sb, Te, Hg or Tl can be too wide as well as too narrow."], "caution": "Some of these results are doubtful; see the notes after them.", "values": {"host_band_gap_eV": 1.51, "stable_charges": null, "transition_levels": [{"charges": "+1/-1", "above_valence_band_eV": null, "below_conduction_band_eV": null}]}, "structure": {"cell": {"a": 8.004, "c": 6.862}, "sites": [["Ga", "4d", 0, 0.5, 0.25], ["Te", "2a", 0, 0, 0], ["Te", "8h", 0.1855, 0.3303, 0]], "relaxed_in": "r²SCAN+rVV10", "starting_structure": "a calculated one from the Materials Project"}, "ground_state": {"method": "r²SCAN+rVV10", "program": "our DFT code", "energy_above_hull_meV_per_atom": 0, "magnetic_order": "none"}, "notes_on_the_results": {"notes": ["Charges from +1 to −1 were calculated, in a supercell of 56 atoms whose images lie 13.2 Å apart. There, at one mean-value k-point, away from Γ, VASP relaxed ten defect structures with PBEsol, and then, with r²SCAN+rVV10, the best at each charge that the defect held. A relaxation stops, often at its first step in the second functional, once it is predicted to gain under 4 meV more in the first or 8 meV in the second, and that gain is counted. One that runs out of steps may have up to 50 meV left. The size correction (after Kumagai and Oba) uses a static permittivity of 13 to 27 by axis. Of two sites it is on the one that is lowest at a charge of +1, by 1.62 eV in PBEsol. Its other charges were started only there, and on another site its levels may differ.", "VASP then ran HSE06 on three of the defect's structures and on the perfect cell, with the atoms held. Those are the states that were stable in r²SCAN or might become so, and the hybrid hasn't tested any other charge. The valence-band top is the perfect cell's highest level, moved by r²SCAN's step from its k-point to the true top, and the gap of 1.5 eV is HSE06's by our DFT code. These values leave out spin–orbit coupling, which narrows the ground state's gap by 0.05 eV.", "As the Fermi level rises through the gap, the defect's charge seems to go from +1 to −1. (+1/−1) isn't settled: at a charge of 0, the study in r²SCAN, with self-interaction taken out, traps its electron, and the hybrid binds it less than that study does, and by under 0.6 eV if at all, on a structure from that study. Whatever that state's energy, the charges +1 and −1 cross 1.10 eV above the valence-band top and 0.41 eV below the conduction-band bottom, so the donor level is at least that deep. The charge of −1 may not be stable at all, since the state at a charge of 0 may lie lower.", "Counting from the valence-band top, the study from r²SCAN+rVV10's energies, in the same gap, has (+1/−1) at 1.01 eV.", "At a charge of +1, it has 2 Ga at 2.01 Å, where Te had 2 Ga at 2.64 Å and 1 Te at 3.03 Å, and lies 1.1 Å off the site. At a charge of −1, it has 2 Ga at 1.85 to 2.56 Å, where Te had 2 Ga at 2.64 Å and 1 Te at 3.03 Å, and lies 1.0 Å off the site, and one Ga atom has moved 0.8 Å towards the defect's site.", "These further numbers aren't settled. A state at a charge of 0 isn't counted, since a carrier is bound less than in r²SCAN with its self-interaction taken out. If it is counted, then by HSE06's own states, at +1, 0 and −1, the metastable (+1/0) lies 0.29 eV below the conduction-band bottom.", "The remaining notes are on the crystal's structure and ground state.", "Only estimates put some other structures of this formula higher, so one may still be lower. They rest on stored DFT results in our DFT code's r²SCAN, shifted by a fit to the scale of our DFT code's r²SCAN+rVV10. Only the shift depends on structures that a learned potential relaxed."]}, "run_times": {"this_property": ["Our DFT code, r²SCAN single point, 2 runs (7 atoms): 4 s (45 k-points) and 6 s (192 k-points) on 4 vCPUs (AMD EPYC).", "Our DFT code, r²SCAN single point with band energies, 3 runs (7 atoms): from 6 s (45 k-points, bands at 30 k-points) to 7 s (108 k-points, bands at 4 k-points) on 4 vCPUs (AMD EPYC), summing to 20 s.", "Our DFT code, HSE06 single point with band energies (7 atoms, 4×4×4 k-mesh, bands at 3 k-points): 37 s on 16 vCPUs (AMD EPYC).", "Our DFT code, r²SCAN DFPT Γ-point phonons, permittivity and Born charges with their ground state (7 atoms, 96 k-points, 7×7×7 k-mesh for the density and further k-points of its own for the field's response): 48 s on 16 vCPUs (AMD EPYC).", "pydefect, finite-size charge corrections, 14 runs: 2 to 4 s each on 4 vCPUs, summing to 31 s.", "Its runs, timed or not, include those on the perfect crystal, and the semilocal search for the defect's structures."]}}